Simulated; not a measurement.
{"formula": "CaCuBi", "space_group": "P6_3/mmc", "property": "Seebeck coefficient against doping and temperature", "of": {"carriers": "electrons"}, "method": {"name": "Boltzmann equation at a constant relaxation time, on HSE06's bands with spin–orbit coupling, as our own script fitted them to its levels and r²SCAN's", "program": "The DFT code and BoltzTraP2 26.3.1", "known_error": "In our tests on five undoped semimetals at 300 K, it had the wrong sign in two, and missed the measured coefficients by 8 to 79 μV/K, while it gave another, Fe₂VAl, a false gap of about 1 eV. In later tests with the DFT code on ScAs and WSi₂, whose bands overlap by over 1 eV, it had the right signs, and missed their small coefficients by up to 7 μV/K. Our only test on a doped crystal whose bands overlap by over 0.1 eV in r²SCAN was Cu₃SbSe₄, which is really a semiconductor, and there it missed measured coefficients by up to 370 μV/K."}, "notes": ["BoltzTraP2 interpolated the bands from 485 k-points that symmetry leaves distinct, and misses further points near the edges by about 4 meV.", "Each mass is that of one parabolic band with as many electrons and the same conductivity or Seebeck coefficient. Those are of the electrons alone, and count the undoped crystal's own among them.", "The values without an axis are for grains of all orientations side by side.", "While one sign of carrier conducts, the coefficient depends on how the relaxation time changes with energy, and not on its length. The second set of values has scattering in proportion to the density of states, which in doped crystals missed measurements by more, nearly always falling short, and sometimes had the wrong sign. Among undoped semimetals it had the measured sign in CoSi, NbP, NbAs, TaAs and ScAs, but on r²SCAN's bands not in Fe₂VAl.", "Doping only moves the Fermi level in the static crystal's bands, which is crude at 10²¹ per cm³. Phonon drag and polarons are left out, and whether the crystal can be so doped or so heated isn't calculated."], "caution": "Some of these results are doubtful; see the notes after them.", "values": {"seebeck_coefficient_microvolt_per_K": null}, "structure": {"cell": {"a": 4.538, "c": 8.198}, "sites": [["Ca", "2a", 0, 0, 0], ["Cu", "2c", "1/3", "2/3", 0.25], ["Bi", "2d", "1/3", "2/3", 0.75]], "relaxed_in": "r²SCAN+rVV10", "starting_structure": "a calculated one from the Materials Project"}, "ground_state": {"method": "r²SCAN+rVV10", "program": "dft", "energy_above_hull_meV_per_atom": 53, "magnetic_order": "none"}, "notes_on_the_results": {"notes": ["The fit to HSE06's levels misses by more than our check allows. So the figures are only a guide, and aren't counted as this crystal's values.", "The bands are r²SCAN's, corrected by a fit to HSE06's own levels at 80 k-points. Near the edges the fit misses a point that is left out of it by about 36 meV, on average.", "The bands have an overlap of 0.40 eV, against an overlap of 0.38 eV in r²SCAN with spin–orbit coupling. A narrow gap or an overlap can change much with the method, and these results with it. HSE06 was made self-consistent on a thin k-mesh, which can widen a narrow gap by about 0.05 eV.", "Within 0.3 eV of their bottom, the conduction bands have minima at M (3 valleys) and at a point near k = (0.5, 0, 0.35) (6 valleys, 0.26 eV higher). Here k is in the reciprocal axes of the conventional cell. Near the valence band's top the fit misses one of HSE06's own levels by 50 meV. Valleys with a barrier of under 15 meV between them count as one.", "If the real crystal has a gap, even HSE06 may leave it too narrow or closed, since the structure was relaxed without one, which can move the bonds that set it.", "The undoped crystal's own electrons and holes change the coefficient by 10 μV/K or more up to 10²⁰ per cm³ at 300 K, up to 10²¹ at 600 K and up to 10²¹ at 900 K, and the second set's often at heavier doping and lower temperature too. Those values hang on the overlap, and on giving electrons and holes the same relaxation time.", "The undoped values hang on the overlap, and the coefficient above all on the assumption that electrons and holes have the same relaxation time. At 300, 600 and 900 K the two sets disagree even in its sign, so the bands alone don't settle it.", "The highest power factor is sought among the dopings of 10¹⁷ to 10²¹ per cm³ that give the coefficient the carriers' own sign, and leave the Fermi level within 0.5 eV of the overlap. At 300, 600 and 900 K it is still rising at one of those limits. At 300 and 600 K its coefficient is under 100 μV/K in size, so the carriers' own conduction of heat would leave a poor thermoelectric.", "The remaining notes are on the crystal's structure and ground state.", "The ground state's bands, in r²SCAN+rVV10, touch or overlap only slightly, and that functional can close a real gap.", "Spin–orbit coupling takes the ground state's density of states at the Fermi level from 0.03 to 0.06 per eV per atom."]}, "run_times": {"this_property": ["r²SCAN single point, 2 runs (6 atoms): 5 s (75 k-points) and 20 s (726 k-points) on 4 vCPUs (AMD EPYC).", "r²SCAN single point with band energies, 2 runs (6 atoms, 405 k-points): 17 s (bands at 18 k-points) and 36 s (bands at 147 k-points) on 4 vCPUs (AMD EPYC).", "r²SCAN single point with band energies (6 atoms, 405 k-points, bands at 416 k-points): 10 s on 16 vCPUs (AMD EPYC).", "r²SCAN+SOC single point with band energies, 9 runs (6 atoms, 405 k-points): from 9 s (bands at 53 k-points) to 28 s (bands at 140 k-points) on 16 vCPUs (AMD EPYC), summing to 2.6 min.", "Gaussian-process model of a hybrid's correction to the bands, 5 runs: 1 to 2 s each on 4 vCPUs (AMD EPYC), summing to 7 s.", "HSE06+SOC single point with band energies, 4 runs (6 atoms, 32 k-points, light settings): from 3.4 min (bands at 17 k-points) to 6.0 min (bands at 21 k-points) on 16 vCPUs (AMD EPYC), summing to 20 min.", "BoltzTraP2, band interpolation and Boltzmann transport (6 atoms, 8 bands, 485 irreducible k-points): 27 s on 4 vCPUs (AMD EPYC).", "BoltzTraP2, band interpolation and search for valleys (6 atoms, 8 bands, 485 irreducible k-points): 23 s on 4 vCPUs (AMD EPYC).", "Together these used 6.2 vCPU-hours."]}}